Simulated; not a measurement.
{"formula": "Y3Sc5S8", "space_group": "R-3m", "property": "band gap", "method": {"name": "HSE06, without phonons or spin–orbit coupling", "program": "dft", "known_error": "In our tests HSE06 closed several narrow gaps, of up to 0.3 eV, and an optical one of 0.75 eV. A zero can also be false where the real crystal has a lower symmetry."}, "notes": ["The calculation keeps the crystal's symmetry, so it could miss a gap that needs orbitals or charges to order, or atoms to pair."], "structure": {"cell": {"a": 7.548, "c": 18.46}, "sites": [["Y", "9d", 0.5, 0, 0.5], ["Sc", "3a", 0, 0, 0], ["Sc", "3b", 0, 0, 0.5], ["Sc", "9e", 0.5, 0, 0], ["S", "6c", 0, 0, 0.2555], ["S", "18h", 0.163, 0.837, 0.587]], "relaxed_in": "r²SCAN", "starting_structure": "a calculated one from the Alexandria database"}, "values": {"band_gap_eV": 0.0}, "ground_state": {"method": "r²SCAN", "program": "dft", "energy_above_hull_meV_per_atom": 28, "band_gap_eV": 0.0, "magnetic_order": "none"}, "run_times": {"this_property": ["HSE06 single point with band energies (16 atoms, 4×4×4 k-mesh, bands at 5 k-points): 61 s on 16 vCPUs (AMD EPYC)."]}}